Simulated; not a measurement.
{"material": "monolayer WSSe (S side down) on ZrSiSe", "family": "contacts to monolayer semiconductors", "design": {"channel": "S-down-WSSe", "contact": "ZrSiSe", "face": null}, "system": "monolayer WSSe (S side down) on ZrSiSe", "channel": "WSSe (S side down)", "contact": "ZrSiSe", "contact_structure": "ZrSiS type", "contact_face": "(001)", "method": "One unstrained sheet on a slab of the contact, relaxed in r²SCAN+rVV10 by our DFT code, with 0.1 eV of Gaussian smearing, from a structure that the learned potential PET-MAD had chosen and relaxed. The free sheet's HSE06 band edges, with spin–orbit shifts from r²SCAN in VASP, are placed by the electrostatic potential at the sheet's innermost atoms. The values are the cells' weighted mean.", "check_against_measurements": {"summary": "Against published spectra of 18 monolayers on clean conductors (such as those of Bruix et al.), hole barriers were 0.20 eV off (root mean square, and 0.64 at worst), and the change from one channel to another 0.13 eV off, while three monolayer transistors' electron barriers (Xing et al. and Liu et al.) were 0.16 to 0.63 eV under the calculated ones. The change from one contact to another is much less sure: in those spectra it was 0.23 eV off, no better than predicting no change (0.20), and in devices, mostly of thicker flakes that were calculated as one sheet, it was 0.34 eV off against 0.42, a gain that rests on one laboratory's series, with only 5 of 14 large calculated changes measured at half their size or more. One more measured contact gave no result, as its relaxation didn't settle. A later comparison, with one spectrum each of MoSSe, WSSe, PtTe₂, phosphorene, arsenene and PbI₂ (such as that of Sakano et al.), was worse: their hole barriers were 0.38 eV off (0.73 for phosphorene), and a change of channel 0.41 eV, against 0.73 for predicting none. Beyond those, only the dichalcogenides of Mo and W, PtSe₂, InSe and GaSe were compared. The other properties, the metallic compounds and most of the other contacts weren't.", "properties": {"electron barrier": {"bar": "missed, with an error of 0.23 eV in a change of contact in spectra, against 0.20 for predicting no change, though it met the bar in devices and, over all the spectra, for a change of channel", "least_change_taken_as_resolved": "0.45 eV"}, "hole barrier": {"bar": "missed, with an error of 0.23 eV in a change of contact in spectra, against 0.20 for predicting no change, though it met the bar in devices and, over all the spectra, for a change of channel", "least_change_taken_as_resolved": "0.45 eV"}}, "failed": {"a barrier's change between two contacts, against spectra": "an error in a change of 0.23 eV, against a bar of 0.40 and 0.20 for predicting no change, though it beat that against devices"}}, "limits": "This is an ideal, clean and static contact to an undoped sheet, unlike a metal that is evaporated straight onto one. The free sheet's edges are moved rigidly, which leaves out the contact's screening of the gap and the mixing of their states. Barriers read from transistors can be far lower. Only pure Fe, Co and Ni have spin, and no charge density wave is looked for, though a contact's free top layer can relax into one. The sheet can shift one thin slab's work function by up to about 0.3 eV.", "notes": ["its edges are moved with the potential at its middle, so once carriers enter a band that lies on one side, the barriers can be off by about 0.3 eV"], "definitions": "The electron barrier is the sheet's conduction edge less the Fermi level, and the hole barrier the Fermi level less its valence edge. The spacing is between the two facing planes of atoms. The work of separation parts the two without letting either relax.", "free_sheet": {"structure": "Janus 2H", "lattice_A": [3.233, 3.233], "ionisation_energy_eV": 5.964, "electron_affinity_eV": 4.034}, "values": {"electron_barrier_eV": 0.942, "hole_barrier_eV": 0.988, "work_function_of_slab_underside_eV": 4.915, "vacuum_level_change_on_adding_sheet_eV": -0.643, "rigid_work_of_separation_J_per_m2": 0.292, "spacing_between_outer_planes_A": 3.366}, "cells": [{"contact_thickness": "2 layers", "contact_strains": [0.0206, -0.0119], "area_A2": 144.83, "weight": 1, "values": {"electron_barrier_eV": 0.942, "hole_barrier_eV": 0.988, "work_function_of_slab_underside_eV": 4.915, "vacuum_level_change_on_adding_sheet_eV": -0.643, "rigid_work_of_separation_J_per_m2": 0.292, "spacing_between_outer_planes_A": 3.366}, "largest_force_eV_per_A": 0.009, "structure_from_learned_potential": {"cell_A": [[-3.233, 11.199, 0.0], [-12.932, 0.0, 0.0], [0.0, 0.0, 35.767]], "symbols": ["W", "S", "Se", "W", "S", "Se", "W", "S", "Se", "W", "S", "Se", "W", "S", "Se", "W", "S", "Se", "W", "S", "Se", "W", "S", "Se", "W", "S", "Se", "W", "S", "Se", "W", "S", "Se", "W", "S", "Se", "W", "S", "Se", "W", "S", "Se", "W", "S", "Se", "W", "S", "Se", "Se", "Se", "Se", "Se", "Se", "Se", "Se", "Se", "Se", "Se", "Se", "Zr", "Zr", "Zr", "Zr", "Zr", "Zr", "Zr", "Zr", "Zr", "Zr", "Zr", "Si", "Si", "Si", "Si", "Si", "Si", "Si", "Si", "Si", "Si", "Si", "Si", "Si", "Si", "Si", "Si", "Si", "Si", "Si", "Si", "Si", "Si", "Zr", "Zr", "Zr", "Zr", "Zr", "Zr", "Zr", "Zr", "Zr", "Zr", "Zr", "Se", "Se", "Se", "Se", "Se", "Se", "Se", "Se", "Se", "Se", "Se", "Se", "Se", "Se", "Se", "Se", "Se", "Se", "Se", "Se", "Se", "Se", "Zr", "Zr", "Zr", "Zr", "Zr", "Zr", "Zr", "Zr", "Zr", "Zr", "Zr", "Si", "Si", "Si", "Si", "Si", "Si", "Si", "Si", "Si", "Si", "Si", "Si", "Si", "Si", "Si", "Si", "Si", "Si", "Si", "Si", "Si", "Si", "Zr", "Zr", "Zr", "Zr", "Zr", "Zr", "Zr", "Zr", "Zr", "Zr", "Zr", "Se", "Se", "Se", "Se", "Se", "Se", "Se", "Se", "Se", "Se", "Se"], "positions_A": [[-16.647, 6.875, 27.027], [-16.644, 8.743, 25.496], [-16.648, 8.74, 28.726], [-18.264, 9.675, 27.031], [-18.267, 11.543, 25.498], [-18.26, 11.541, 28.728], [-19.882, 12.475, 27.039], [-19.889, 14.341, 25.506], [-19.873, 14.343, 28.732], [-21.499, 15.274, 27.048], [-21.51, 17.138, 25.517], [-21.486, 17.143, 28.74], [-13.414, 6.877, 27.046], [-13.398, 8.748, 25.527], [-13.424, 8.742, 28.746], [-15.031, 9.676, 27.038], [-15.015, 11.546, 25.516], [-15.04, 11.54, 28.737], [-16.648, 12.475, 27.031], [-16.634, 14.345, 25.507], [-16.656, 14.339, 28.732], [-18.264, 15.275, 27.028], [-18.254, 17.143, 25.499], [-18.269, 17.139, 28.728], [-10.18, 6.876, 27.069], [-10.18, 8.739, 25.538], [-10.182, 8.743, 28.767], [-11.795, 9.678, 27.065], [-11.795, 11.543, 25.535], [-11.802, 11.544, 28.763], [-13.413, 12.478, 27.058], [-13.408, 14.348, 25.534], [-13.421, 14.342, 28.758], [-15.03, 15.278, 27.052], [-15.018, 17.149, 25.532], [-15.039, 17.141, 28.754], [-6.951, 6.873, 27.058], [-6.962, 8.734, 25.529], [-6.936, 8.745, 28.748], [-8.568, 9.672, 27.066], [-8.576, 11.531, 25.536], [-8.554, 11.545, 28.754], [-10.184, 12.472, 27.068], [-10.188, 14.331, 25.538], [-10.174, 14.344, 28.759], [-11.798, 15.274, 27.068], [-11.8, 17.134, 25.539], [-11.794, 17.142, 28.765], [-6.168, 9.165, 22.063], [-4.11, 6.107, 22.072], [-2.056, 3.051, 22.074], [-0.001, -0.004, 22.067], [-11.166, 10.178, 22.077], [-9.111, 7.131, 22.074], [-7.053, 4.08, 22.065], [-4.994, 1.026, 22.059], [-14.109, 8.139, 22.064], [-12.049, 5.08, 22.064], [-9.989, 2.027, 22.07], [-6.61, 6.619, 20.955], [-4.552, 3.565, 20.955], [-2.495, 0.509, 20.956], [-3.671, 8.652, 20.956], [-11.606, 7.634, 20.955], [-9.549, 4.58, 20.955], [-7.492, 1.526, 20.955], [-8.668, 9.672, 20.955], [-1.613, 5.596, 20.956], [-12.487, 2.541, 20.956], [-13.662, 10.687, 20.955], [-5.142, 7.635, 18.801], [-3.084, 4.581, 18.801], [-1.027, 1.526, 18.801], [-15.134, 9.671, 18.801], [-10.138, 8.653, 18.801], [-8.081, 5.599, 18.801], [-6.024, 2.545, 18.801], [-7.199, 10.69, 18.801], [-13.077, 6.616, 18.801], [-11.02, 3.562, 18.801], [-8.962, 0.507, 18.801], [-7.642, 8.143, 18.812], [-5.584, 5.089, 18.812], [-3.527, 2.035, 18.811], [-4.702, 10.179, 18.811], [-12.637, 9.161, 18.812], [-10.58, 6.107, 18.812], [-8.523, 3.052, 18.812], [-6.466, -0.002, 18.812], [-2.645, 7.124, 18.812], [-13.52, 4.07, 18.812], [-11.462, 1.015, 18.812], [-6.172, 9.163, 16.65], [-4.115, 6.109, 16.65], [-2.057, 3.054, 16.65], [0.0, 0.0, 16.65], [-11.168, 10.181, 16.65], [-9.111, 7.127, 16.65], [-7.054, 4.072, 16.65], [-4.996, 1.018, 16.65], [-14.108, 8.145, 16.65], [-12.05, 5.091, 16.65], [-9.993, 2.036, 16.65], [-6.613, 6.618, 15.623], [-4.556, 3.563, 15.623], [-2.498, 0.509, 15.623], [-3.674, 8.654, 15.623], [-11.609, 7.636, 15.623], [-9.552, 4.582, 15.623], [-7.495, 1.527, 15.623], [-8.67, 9.672, 15.623], [-1.616, 5.6, 15.623], [-12.491, 2.545, 15.623], [-13.667, 10.69, 15.623], [-6.172, 9.163, 13.466], [-4.115, 6.109, 13.466], [-2.057, 3.054, 13.466], [0.0, 0.0, 13.466], [-11.168, 10.181, 13.466], [-9.111, 7.127, 13.466], [-7.054, 4.072, 13.466], [-4.996, 1.018, 13.466], [-14.108, 8.145, 13.466], [-12.05, 5.091, 13.466], [-9.993, 2.036, 13.466], [-6.613, 6.618, 12.439], [-4.556, 3.563, 12.439], [-2.498, 0.509, 12.439], [-3.674, 8.654, 12.439], [-11.609, 7.636, 12.439], [-9.552, 4.582, 12.439], [-7.495, 1.527, 12.439], [-8.67, 9.672, 12.439], [-1.616, 5.6, 12.439], [-12.491, 2.545, 12.439], [-13.667, 10.69, 12.439], [-5.143, 7.636, 10.278], [-3.086, 4.582, 10.278], [-1.029, 1.527, 10.278], [-15.136, 9.672, 10.278], [-10.14, 8.654, 10.278], [-8.082, 5.6, 10.278], [-6.025, 2.545, 10.278], [-7.201, 10.69, 10.278], [-13.079, 6.618, 10.278], [-11.022, 3.563, 10.278], [-8.964, 0.509, 10.278], [-7.642, 8.145, 10.278], [-5.584, 5.091, 10.278], [-3.527, 2.036, 10.278], [-4.702, 10.181, 10.278], [-12.638, 9.163, 10.278], [-10.581, 6.109, 10.278], [-8.523, 3.054, 10.278], [-6.466, 0.0, 10.278], [-2.645, 7.127, 10.278], [-13.52, 4.072, 10.278], [-11.462, 1.018, 10.278], [-6.172, 9.163, 8.128], [-4.115, 6.109, 8.128], [-2.057, 3.054, 8.128], [0.0, 0.0, 8.128], [-11.168, 10.181, 8.128], [-9.111, 7.127, 8.128], [-7.054, 4.072, 8.128], [-4.996, 1.018, 8.128], [-14.108, 8.145, 8.128], [-12.05, 5.091, 8.128], [-9.993, 2.036, 8.128], [-6.613, 6.618, 7.0], [-4.556, 3.563, 7.0], [-2.498, 0.509, 7.0], [-3.674, 8.654, 7.0], [-11.609, 7.636, 7.0], [-9.552, 4.582, 7.0], [-7.495, 1.527, 7.0], [-8.67, 9.672, 7.0], [-1.616, 5.6, 7.0], [-12.491, 2.545, 7.0], [-13.667, 10.69, 7.0]]}, "structure_after_dft": {"cell_A": [[-3.233, 11.199, 0.0], [-12.932, 0.0, 0.0], [0.0, 0.0, 35.767]], "symbols": ["W", "S", "Se", "W", "S", "Se", "W", "S", "Se", "W", "S", "Se", "W", "S", "Se", "W", "S", "Se", "W", "S", "Se", "W", "S", "Se", "W", "S", "Se", "W", "S", "Se", "W", "S", "Se", "W", "S", "Se", "W", "S", "Se", "W", "S", "Se", "W", "S", "Se", "W", "S", "Se", "Se", "Se", "Se", "Se", "Se", "Se", "Se", "Se", "Se", "Se", "Se", "Zr", "Zr", "Zr", "Zr", "Zr", "Zr", "Zr", "Zr", "Zr", "Zr", "Zr", "Si", "Si", "Si", "Si", "Si", "Si", "Si", "Si", "Si", "Si", "Si", "Si", "Si", "Si", "Si", "Si", "Si", "Si", "Si", "Si", "Si", "Si", "Zr", "Zr", "Zr", "Zr", "Zr", "Zr", "Zr", "Zr", "Zr", "Zr", "Zr", "Se", "Se", "Se", "Se", "Se", "Se", "Se", "Se", "Se", "Se", "Se", "Se", "Se", "Se", "Se", "Se", "Se", "Se", "Se", "Se", "Se", "Se", "Zr", "Zr", "Zr", "Zr", "Zr", "Zr", "Zr", "Zr", "Zr", "Zr", "Zr", "Si", "Si", "Si", "Si", "Si", "Si", "Si", "Si", "Si", "Si", "Si", "Si", "Si", "Si", "Si", "Si", "Si", "Si", "Si", "Si", "Si", "Si", "Zr", "Zr", "Zr", "Zr", "Zr", "Zr", "Zr", "Zr", "Zr", "Zr", "Zr", "Se", "Se", "Se", "Se", "Se", "Se", "Se", "Se", "Se", "Se", "Se"], "positions_A": [[-16.645, 6.877, 26.913], [-16.644, 8.746, 25.38], [-16.644, 8.742, 28.612], [-18.262, 9.676, 26.919], [-18.268, 11.545, 25.383], [-18.255, 11.544, 28.615], [-19.879, 12.476, 26.929], [-19.891, 14.343, 25.393], [-19.867, 14.345, 28.622], [-21.496, 15.276, 26.941], [-21.512, 17.14, 25.407], [-21.48, 17.146, 28.633], [-13.409, 6.883, 26.933], [-13.392, 8.756, 25.414], [-13.423, 8.745, 28.636], [-15.025, 9.681, 26.923], [-15.007, 11.553, 25.402], [-15.039, 11.543, 28.627], [-16.642, 12.478, 26.915], [-16.628, 14.35, 25.39], [-16.653, 14.341, 28.618], [-18.26, 15.277, 26.912], [-18.252, 17.148, 25.382], [-18.265, 17.141, 28.613], [-10.175, 6.88, 26.962], [-10.177, 8.743, 25.428], [-10.179, 8.746, 28.662], [-11.791, 9.682, 26.958], [-11.79, 11.55, 25.427], [-11.8, 11.547, 28.659], [-13.408, 12.484, 26.951], [-13.402, 14.354, 25.425], [-13.42, 14.348, 28.653], [-15.026, 15.284, 26.943], [-15.013, 17.156, 25.421], [-15.038, 17.147, 28.646], [-6.948, 6.875, 26.953], [-6.965, 8.735, 25.421], [-6.93, 8.747, 28.644], [-8.564, 9.674, 26.962], [-8.577, 11.532, 25.43], [-8.548, 11.547, 28.653], [-10.178, 12.474, 26.965], [-10.186, 14.332, 25.432], [-10.168, 14.346, 28.658], [-11.793, 15.276, 26.965], [-11.796, 17.136, 25.431], [-11.79, 17.145, 28.661], [-6.168, 9.171, 22.038], [-4.111, 6.111, 22.045], [-2.058, 3.055, 22.049], [-0.004, -0.003, 22.045], [-11.168, 10.176, 22.054], [-9.114, 7.135, 22.053], [-7.057, 4.088, 22.044], [-4.996, 1.032, 22.037], [-14.111, 8.135, 22.038], [-12.05, 5.074, 22.04], [-9.991, 2.021, 22.048], [-6.614, 6.623, 20.934], [-4.556, 3.569, 20.935], [-2.499, 0.512, 20.936], [-3.674, 8.653, 20.937], [-11.609, 7.634, 20.936], [-9.552, 4.581, 20.936], [-7.496, 1.527, 20.935], [-8.672, 9.675, 20.935], [-1.616, 5.595, 20.936], [-12.491, 2.54, 20.936], [-13.666, 10.686, 20.936], [-5.143, 7.637, 18.79], [-3.086, 4.582, 18.79], [-1.029, 1.527, 18.79], [-15.137, 9.671, 18.79], [-10.14, 8.654, 18.791], [-8.083, 5.601, 18.791], [-6.026, 2.547, 18.79], [-7.201, 10.692, 18.79], [-13.079, 6.616, 18.79], [-11.021, 3.562, 18.791], [-8.964, 0.508, 18.791], [-7.642, 8.146, 18.802], [-5.584, 5.092, 18.801], [-3.527, 2.038, 18.801], [-4.702, 10.182, 18.801], [-12.638, 9.162, 18.802], [-10.581, 6.108, 18.802], [-8.524, 3.054, 18.802], [-6.466, 0.001, 18.802], [-2.645, 7.126, 18.801], [-13.52, 4.071, 18.801], [-11.462, 1.016, 18.802], [-6.172, 9.163, 16.639], [-4.115, 6.109, 16.639], [-2.057, 3.054, 16.639], [0.0, 0.0, 16.639], [-11.168, 10.181, 16.639], [-9.111, 7.127, 16.639], [-7.054, 4.072, 16.639], [-4.996, 1.018, 16.639], [-14.108, 8.145, 16.639], [-12.05, 5.091, 16.639], [-9.993, 2.036, 16.639], [-6.613, 6.618, 15.63], [-4.556, 3.563, 15.63], [-2.498, 0.509, 15.63], [-3.674, 8.654, 15.63], [-11.609, 7.636, 15.63], [-9.552, 4.582, 15.63], [-7.495, 1.527, 15.63], [-8.67, 9.672, 15.63], [-1.616, 5.6, 15.63], [-12.491, 2.545, 15.63], [-13.667, 10.69, 15.63], [-6.172, 9.163, 13.532], [-4.115, 6.109, 13.532], [-2.057, 3.054, 13.532], [0.0, 0.0, 13.532], [-11.168, 10.181, 13.532], [-9.111, 7.127, 13.532], [-7.054, 4.072, 13.532], [-4.996, 1.018, 13.532], [-14.108, 8.145, 13.532], [-12.05, 5.091, 13.532], [-9.993, 2.036, 13.532], [-6.613, 6.618, 12.522], [-4.556, 3.563, 12.522], [-2.498, 0.509, 12.522], [-3.674, 8.654, 12.522], [-11.609, 7.636, 12.522], [-9.552, 4.582, 12.522], [-7.495, 1.527, 12.522], [-8.67, 9.672, 12.522], [-1.616, 5.6, 12.522], [-12.491, 2.545, 12.522], [-13.667, 10.69, 12.522], [-5.143, 7.636, 10.366], [-3.086, 4.582, 10.366], [-1.029, 1.527, 10.366], [-15.136, 9.672, 10.366], [-10.14, 8.654, 10.366], [-8.082, 5.6, 10.366], [-6.025, 2.545, 10.366], [-7.201, 10.69, 10.366], [-13.079, 6.618, 10.366], [-11.022, 3.563, 10.366], [-8.964, 0.509, 10.366], [-7.642, 8.145, 10.366], [-5.584, 5.091, 10.366], [-3.527, 2.036, 10.366], [-4.702, 10.181, 10.366], [-12.638, 9.163, 10.366], [-10.581, 6.109, 10.366], [-8.523, 3.054, 10.366], [-6.466, 0.0, 10.366], [-2.645, 7.127, 10.366], [-13.52, 4.072, 10.366], [-11.462, 1.018, 10.366], [-6.172, 9.163, 8.226], [-4.115, 6.109, 8.226], [-2.057, 3.054, 8.226], [0.0, 0.0, 8.226], [-11.168, 10.181, 8.226], [-9.111, 7.127, 8.226], [-7.054, 4.072, 8.226], [-4.996, 1.018, 8.226], [-14.108, 8.145, 8.226], [-12.05, 5.091, 8.226], [-9.993, 2.036, 8.226], [-6.613, 6.618, 7.112], [-4.556, 3.563, 7.112], [-2.498, 0.509, 7.112], [-3.674, 8.654, 7.112], [-11.609, 7.636, 7.112], [-9.552, 4.582, 7.112], [-7.495, 1.527, 7.112], [-8.67, 9.672, 7.112], [-1.616, 5.6, 7.112], [-12.491, 2.545, 7.112], [-13.667, 10.69, 7.112]]}}], "notes_on_the_results": {"notes": ["the sheet is polar, so its ionisation energy and affinity are those of the side that faces the contact; on the free sheet's far side the vacuum level differs from that side's by −0.71 eV, in r²SCAN"]}, "run_times": ["starting structure from the learned potential PET-MAD (180 atoms): 65 s on 16 vCPUs (AMD EPYC).", "r²SCAN+rVV10 relaxation in our DFT code (180 atoms): 1,580 s on 60 vCPUs (AMD EPYC).", "r²SCAN+rVV10 single point in our DFT code (180 atoms): 343 s on 60 vCPUs (Intel Xeon).", "r²SCAN+rVV10 single points on the whole and its two parts in our DFT code (180 atoms): 404 s on 60 vCPUs (AMD EPYC)."]}